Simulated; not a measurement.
{"formula": "ScAlO3", "space_group": "Pnma", "property": "core-level shift in X-ray photoemission", "of": {"line": "Al 2p", "reference": "aluminium, in space group 225"}, "method": {"name": "r²SCAN without spin–orbit coupling, with a core electron taken out of one atom in a supercell of 80 atoms, and the valence electrons relaxed (ΔSCF). Our own script subtracts the reference crystal's result", "program": "VASP 6.6.1, with our DFT code and pydefect 0.10.1 for a charged supercell's images", "known_error": "In our tests on 16 lines of oxides with a gap, 11 shifts were 0.4 to 1.5 eV above the measured ones, by 1.1 on average, and the others, which were Ti's and those of the narrow-gap Bi₂O₂Se, were up to 0.8 below them."}, "notes": ["The hole leaves the supercell charged. The screening part includes a correction of +0.56 eV for its periodic images, with the electrons' permittivity of 4.0 to 4.2 that our DFT code gives in r²SCAN.", "Where Al is bonded to oxygen or fluorine, as here, its line is less sure than usual. In our tests on oxides, a second code's shifts differed from VASP's by 0.3 to 0.5 eV.", "Counted from the valence band's top, as the known error's measurements of such crystals are too, a shift tells as much of that top as of the atom's charge. Counted from the Fermi level, as most spectra are, the line would lie higher by up to that top's real distance from the conduction band. The top is r²SCAN's, whose error differs between kinds of state, so a small shift between two crystals with unlike tops may be the functional's.", "A positive shift is a higher binding energy than the reference's. The initial-state part is from the level's depth in the ground state, and the screening part is positive where the hole is screened less well than in the reference. Satellites, vibrations and surfaces are left out.", "The level's depth is from the crystal's own cell, and the screening part from two runs of the supercell with the same settings, with the hole and without. There the hole's atom is a species of its own, and the others may have softer PAW files.", "The reference was calculated at its measured structure.", "The remaining notes are on the crystal's structure and ground state.", "The gap in r²SCAN is typically 20 to 30% too narrow, by our tests."], "structure": {"cell": {"a": 5.223, "b": 7.211, "c": 4.928}, "sites": [["Sc", "4c", 0.0695, 0.25, 0.4783], ["Al", "4a", 0, 0, 0], ["O", "4c", 0.4555, 0.25, 0.6208], ["O", "8d", 0.1948, 0.5617, 0.6916]], "relaxed_in": "r²SCAN", "starting_structure": "a measured one from the Crystallography Open Database"}, "values": {"binding_energy_from_the_valence_band_top_eV": 71.63, "binding_energy_shift_eV": -1.07, "initial_state_part_eV": -3.23, "screening_part_eV": 2.17, "counted_from": "the valence band's top", "reference_counted_from": "the Fermi level"}, "ground_state": {"method": "r²SCAN", "program": "our DFT code", "energy_above_hull_meV_per_atom": 14, "magnetic_order": "none"}, "run_times": {"this_property": ["Our DFT code, r²SCAN DFPT permittivity and Born charges with their ground state (20 atoms, 72 k-points): 88 s on 16 vCPUs (Intel Xeon).", "pydefect, image-charge correction: 2 s on 4 vCPUs (AMD EPYC).", "Its runs, timed or not, include those on its reference."]}}